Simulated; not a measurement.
{"formula": "ZnSnSi4O10", "space_group": "P4/ncc", "property": "effective masses", "method": {"name": "r²SCAN without spin–orbit coupling or phonons, as the bare bands' conductivity masses, averaged over each edge's carriers at 300 K", "program": "The DFT code and BoltzTraP2 26.3.1"}, "notes": ["A carrier's mass is the harmonic mean over directions.", "The distance to the next band is the least at one k-point, among the states within 0.1 eV of the edge.", "A density-of-states mass gives the effective density of states at 300 K, and can lie under the conductivity mass where a band isn't parabolic.", "Spin–orbit coupling on its heavy atoms can change the masses markedly.", "Coordinates of k are in the reciprocal axes of the conventional cell.", "The remaining notes are on the crystal's structure and ground state.", "The gap in r²SCAN is typically 20 to 30% too narrow, by our tests."], "caution": "Some of these results are doubtful; see the notes after them.", "structure": {"origin_choice": 2, "cell": {"a": 7.459, "c": 14.778}, "sites": [["Zn", "4b", 0.75, 0.25, 0], ["Sn", "4c", 0.25, 0.25, 0.1181], ["Si", "16g", 0.0133, 0.6109, 0.1468], ["O", "8f", 0.5762, 0.4238, 0.25], ["O", "16g", 0.0121, 0.1768, 0.8681], ["O", "16g", 0.0406, 0.6605, 0.425]], "relaxed_in": "r²SCAN", "starting_structure": "a calculated one from the Materials Project"}, "values": {"electron_mass_mₑ": 7.3, "electron_masses_by_direction_mₑ": {"in the ab plane": 9.6, "along c": 4.9}, "electron_density_of_states_mass_mₑ": 12, "effective_density_of_conduction_states_at_300_K_per_cm3": 1.1e+21, "conduction_bottom_at": "near k = (0.21, 0, 0)", "distance_to_the_next_conduction_band_eV": 0.0, "hole_mass_mₑ": 3.9, "hole_masses_by_direction_mₑ": {"in the ab plane": 3.9, "along c": 3.9}, "hole_density_of_states_mass_mₑ": 3.5, "effective_density_of_valence_states_at_300_K_per_cm3": 1.6e+20, "valence_top_at": "Γ", "distance_to_the_next_valence_band_eV": 0.0}, "ground_state": {"method": "r²SCAN", "program": "dft", "energy_above_hull_meV_per_atom": 98, "magnetic_order": "none"}, "notes_on_the_results": {"notes": ["The conduction band comes within 0.02 eV of its bottom at Γ too."], "on_the_method": {"known_error": "We have no test on bands as narrow as its electrons' and holes', whose masses depend strongly on the functional, and whose real carriers often hop as small polarons."}}, "run_times": {"this_property": ["r²SCAN single point with band energies, 7 runs (64 atoms, 18 k-points): from 9 s (bands at 2 k-points) to 1.7 min (bands at 320 k-points) on 16 vCPUs (AMD EPYC), summing to 5.9 min.", "BoltzTraP2, band interpolation and Boltzmann transport (64 atoms, 8 bands, 239 irreducible k-points): 5 s on 4 vCPUs (AMD EPYC).", "Together these used 94 vCPU-minutes."]}}